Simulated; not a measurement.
{"formula": "InAlCl6", "space_group": "C2", "property": "spin–orbit splittings at the band edges", "method": {"name": "r²SCAN with spin–orbit coupling", "program": "dft", "known_error": "In our tests on 11 semiconductors with no atom heavier than tellurium, r²SCAN's split-off energies were typically 5% under the measured ones (in Carrier and Wei, arXiv:cond-mat/0403409), while its gaps are usually too narrow, and its spin splittings have had only one test against measurement (Sakano et al., arXiv:1205.3005)."}, "notes": ["The bands, and so the gap, were made self-consistent with spin–orbit coupling, with no atom moved.", "Coordinates of k are in the reciprocal axes of the conventional cell.", "The remaining notes are on the crystal's structure and ground state.", "The gap of a halide in r²SCAN+rVV10 is typically 25 to 35% too narrow, by our tests."], "values": {"r²SCAN_gap_without_the_coupling_eV": 4.39, "r²SCAN_gap_with_the_coupling_eV": 4.38, "valence_top_at": "near k = (0.08, 1, −0.08)", "conduction_bottom_at": "Γ", "valence_spin_splitting_meV": 12, "valence_spin_splitting_coefficient_α_eV_Å": 0.07, "conduction_spin_splitting_meV": 0, "conduction_spin_splitting_coefficient_α_eV_Å": "under 0.05"}, "structure": {"cell": {"a": 6.192, "b": 10.72, "c": 6.184, "beta": 109.12}, "sites": [["In", "2a", 0, 0, 0], ["Al", "2a", 0, 0.6672, 0], ["Cl", "4c", 0.2214, 0.8223, 0.237], ["Cl", "4c", 0.2302, 0.6632, 0.7682], ["Cl", "4c", 0.236, 0.5166, 0.2353]], "relaxed_in": "r²SCAN+rVV10", "starting_structure": "a calculated one from the Open Quantum Materials Database"}, "ground_state": {"method": "r²SCAN+rVV10", "program": "dft", "energy_above_hull_meV_per_atom": 9, "magnetic_order": "none"}, "notes_on_the_results": {"notes": ["Without the coupling, neither edge is a threefold level that lies clear of the other bands, so no split-off energy is given.", "Spins at the valence edge: the band's two branches lie 12 meV apart. The edge lies 0.104 Å⁻¹ from the zone-boundary point k = (0, 1, 0), where time reversal makes them meet, and 3.3 meV higher than the band there. Near that point they part by 2αk, with a linear coefficient α of 0.07 eV Å roughly along [1 0 −2], under 0.05 along [0 1 0], and next to nothing at right angles to both. The spins keep mostly to one axis, roughly along [3 0 1]. Their component along it makes up 90% of their squared length, with each direction of k weighted by its splitting squared. Rashba's pattern makes up 29% of the spins' squared length, with the same weights.", "Spins at the conduction edge: the band's two branches lie within 1 meV of each other. Near Γ they have no splitting that is linear in k, or one with a coefficient under 0.05 eV Å. The fit gives about 0.008, which is too small to be resolved here."]}, "run_times": {"this_property": ["r²SCAN single point, 2 runs (8 atoms): 12 s (60 k-points) and 37 s (6×6×6 k-mesh) on 4 vCPUs (Intel Xeon).", "r²SCAN single point with band energies, 2 runs (8 atoms, 60 k-points): 17 s (bands at 10 k-points) and 29 s (bands at 106 k-points) on 4 vCPUs (Intel Xeon).", "r²SCAN+SOC single point with band energies (8 atoms, 60 k-points, with a search for the band edges over many further k-points): 28 s on 16 vCPUs (Intel Xeon).", "Together these used 14 vCPU-minutes."]}}